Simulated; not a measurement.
{"subject": "A step of wet etching: the Si–Si bond of Si(OH)₂–Si on an edge of a ten-atom cage cut from silicon and capped with H, as on a (100) face, attacked in water by ClO⁻, as an oxidant, with 3 further water molecules", "context": "The cluster is a free molecule that stands for one site of silicon, with no lattice to hold it. The etchant is met in alkaline hypochlorite. Clusters and etchants are crossed systematically, so this needn't be a workable etch, and one step's rate isn't a film's etch rate.", "cluster_smiles": "O[Si:1]1(O)[SiH]2[SiH2][SiH]3[SiH2][SiH]([SiH2]2)[SiH2][SiH:2]1[SiH2]3", "etchant_smiles": "[O-:3][Cl:4]", "numbered_atoms": "1 is the centre, 2 leaves it, and 3 or an atom like it attacks, and parts from 4. Protons on N, O, S and halogens are free to move, so the names are of the starting forms.", "total_charge": -1, "method": {"search": "A learned potential (OrbMol-v2), with a correction for the solvent that we fitted to DFT, searched at random for the complexes, intermediates and saddles, with protons passing directly or by way of the other molecules. It kept only paths on which the named etchant breaks the named bond, though a water may bind the centre too, and which leave the cluster's other bonds whole. So an attack by another of the molecules, on another bond or on a capping group may be faster. Most of that search ran on a quicker network that we taught to copy the potential, which then refined the lowest. A further search sought only a 1,2-shift, in which the oxidant's O binds one end of the bond, and the other end moves on to it as the oxidant splits. All structures are closed shells, so no path by way of radicals, or of the solid's own electrons and holes, was searched.", "structures_and_vibrations": "B3LYP-D4 in PySCF, in a C-PCM continuum of water with SMD's radii (but at least 2 Å for metals), then converged the lowest candidates, followed each saddle downhill to both its ends by relaxations in short steps, and gave the vibrations, by differences of its forces. Its basis is def2-SVP on H to F, and def2-TZVP on heavier atoms without the main groups' f functions, with diffuse functions on N, chalcogens and halogens. Every structure, vibration and energy here is from DFT or beyond. ", "energies": "Final energies are single points by PySCF, in the def2-TZVPD basis with density fitting, in SMD's continuum of water at 25 °C, with SMD18's radii for Br and I and at least 2 Å for each metal. Elements past Kr have def2's scalar-relativistic core potentials, and there is no other relativity, no spin–orbit coupling and no counterpoise correction. The second continuum is C-PCM, with 1.2 times the van der Waals radii (1.32 Å for H, and at least 2.4 Å for metals) and no surface tensions. The values in a vacuum are on the same structures. There most ions with two or more negative charges don't bind their last electrons, which only the basis holds in. CCSD(T) is a composite estimate of its basis limit in a vacuum, with ωB97M-V's solvation energy added: Hartree–Fock in quadruple zeta, MP2's correlation extrapolated from triple and quadruple zeta (both by PySCF), and Psi4's DLPNO-CCSD(T) less its local MP2 in triple zeta, with its normal cut-offs, but for a tight one on pairs and looser ones on triples. The bases are jun-cc-pV(n+d)Z for H, B to F and Al to Cl, cc-pwCVnZ for the d block, and aug-cc-pwCVnZ less its highest diffuse shell for the heavier p block, with core potentials from Cu on. The d block's outer cores and the heavier p block's d shells are correlated, and other cores are frozen. On 14 small reactions of ours, the local approximation was 0.014 eV (0.6% of their mean size) from canonical CCSD(T) on average, and at most 0.04 eV (3%), and bound every complex a little too weakly.", "charges_and_bond_orders": "Charges, Wiberg's bond orders (both in intrinsic atomic orbitals) and frontier levels are ωB97M-V's in SMD. Atoms are numbered by their lines in that point's own structure, and angles are in degrees.", "free_energies": "A free energy adds to each method's energy the zero-point and thermal terms of a rigid rotor and harmonic oscillator, with Grimme's free-rotor entropy for soft modes, at 1 mol/L. Each state is the lowest arrangement that was found for it, with no symmetry number or entropy of conformers, so values are for one bond. Changes of conformer and of hydrogen bonds, the moves of protons away from an intermediate's centre or within the reactants' and products' complexes, and a metal's uptake of water are all taken to be fast.", "barriers_and_rates": "The barrier is the largest rise in free energy along the path, from the separate reactants, their complex, or any intermediate that is reached before that rise's top. B3LYP-D4, with estimated thermal terms, judges which minima off the path are so reached. But where such a minimum seemed deep enough to raise the barrier, and its way in lay within about 30 kJ/mol of that top, ωB97M-V at 25 °C settles it for all methods. Every method's barrier is along the path that is lowest by ωB97M-V, which needn't be its own lowest. Rates are Eyring's, with no tunnelling or recrossing. The continuum is that of pure water at 25 °C at every temperature, which is a rough stand-in for a hot or concentrated bath, and its own entropy is counted in the energy. Bringing molecules together costs a gas's entropy here, so a barrier from the separate reactants probably grows too fast with temperature, by roughly 15 kJ/mol in 100 K, and these rates give no reliable activation energy."}, "known_errors": "These calculations missed their check against measurements, in every method. On 31 measured rates of molecules in water, ωB97M-V's barriers are 13 kJ/mol (17%) off on average, which is over a hundredfold in rate. It orders 49 of 53 clearly different pairs of molecules' rates rightly, but its differences are about as far off as the measured ones are large. Against 19 etch rates of Si, Ge and their compounds, each taken as one site's barrier, it's 27 kJ/mol (30%) off, and orders only 16 of 21 clear pairs rightly, so it doesn't predict selectivities. Its 22 activation energies are 30 kJ/mol (51%) too low on average. No molecule tested an oxidation, fluoride's attack on Si, or any bond of Si or Ge but Si–O, and nothing tested HfO₂, ZrO₂, a low-k film or any III–V compound but AlN. For Si–Si and Si–H bonds, ωB97M-V's barriers are 4 kJ/mol (5%) off on average against five etch rates of silicon, in baths with no oxidant. The products' complex is the lowest oxidised form that was found, which may lie further steps beyond the last saddle. The search sought only the transfer of the oxidant's O, and not of its Cl, which may be much faster. In our own tests, three new searches in place of the one, with an earlier and less thorough way of following them up, moved 102 barriers by 4 kJ/mol (6%) on average, 13 of them by over 10, and by at most 26. Converging and vibrating the structures again in a triple-zeta basis on every atom moved 21 smaller cases' barriers by 1.2 kJ/mol (1.4%) on average, and by at most 4. The forces leave out the grid's response. Adding it, on a finer grid, moved 34 structures' free energies by 0.3 kJ/mol on average (0.4% of a typical barrier), and by at most 3.", "separate_reactants": {"about": "The zero of every level is the cluster alone at 1 mol/L, and the etchant together with its waters at 1 mol/L, each in the continuum.", "cluster": {"centre": "Si2", "centre's_charge": 1.12, "centre's_neighbours": [{"atoms": "Si2–Si11", "group": "SiH(Si)(Si), which leaves", "length_ang": 2.355, "bond_order": 0.9, "charge": -0.06}, {"atoms": "Si2–O1", "group": "OH", "length_ang": 1.664, "bond_order": 0.76, "charge": -0.9, "hydrogen_bonds_accepted": 0, "angle_from_the_leaving_atom": 111}, {"atoms": "Si2–O3", "group": "OH", "length_ang": 1.664, "bond_order": 0.76, "charge": -0.9, "hydrogen_bonds_accepted": 0, "angle_from_the_leaving_atom": 110}, {"atoms": "Si2–Si4", "group": "SiH(Si)(Si)", "length_ang": 2.343, "bond_order": 0.94, "charge": -0.01, "angle_from_the_leaving_atom": 112}], "highest_filled_eV": -8.979, "lowest_empty_eV": 0.361}, "etchant_with_its_waters": {"molecules": "OCl⁻ + 3 H₂O", "highest_filled_eV": -9.177, "imaginary_modes_counted_as_real_per_cm": ["35i"]}}, "mechanism": "oxidation in one step", "lowest_path_found": [{"point": "the reactants' complex", "molecules": "Si₁₀H₁₆O₂ + OCl⁻ + 3 H₂O", "free_energy_at_25_C_kJ_per_mol": {"ωB97M-V": 13.0, "PBE0-D3(BJ)": 8.4, "r²SCAN-D4": 4.4, "LC-ωPBE-D3(BJ)": 15.6, "ωB97M-V in C-PCM": 12.1}, "energy_without_thermal_terms_by_ωB97M-V_kJ_per_mol": -65.6, "centre": "Si2", "centre's_charge": 1.12, "centre's_neighbours": [{"atoms": "Si2–Si11", "group": "SiH(Si)(Si), which leaves", "length_ang": 2.361, "bond_order": 0.88, "charge": -0.07}, {"atoms": "Si2–O1", "group": "OH", "length_ang": 1.655, "bond_order": 0.77, "charge": -0.91, "hydrogen_bonds_accepted": 1, "angle_from_the_leaving_atom": 110}, {"atoms": "Si2–O3", "group": "OH", "length_ang": 1.658, "bond_order": 0.77, "charge": -0.93, "hydrogen_bonds_accepted": 0, "angle_from_the_leaving_atom": 108}, {"atoms": "Si2–Si4", "group": "SiH(Si)(Si)", "length_ang": 2.346, "bond_order": 0.94, "charge": -0.01, "angle_from_the_leaving_atom": 111}]}, {"point": "saddle 1", "what": "Between the two ends of its descents, Si2–O13 forms, Si11–O13 forms, Si2–Si11 breaks and O13–Cl14 breaks.", "unstable_mode_per_cm": "134i", "that_mode_mostly_changes": ["Si2–O13"], "free_energy_at_25_C_kJ_per_mol": {"ωB97M-V": 31.9, "PBE0-D3(BJ)": 39.1, "r²SCAN-D4": 27.9, "LC-ωPBE-D3(BJ)": 43.9, "ωB97M-V in C-PCM": 30.1}, "energy_without_thermal_terms_by_ωB97M-V_kJ_per_mol": -44.7, "centre": "Si2", "centre's_charge": 1.17, "centre's_neighbours": [{"atoms": "Si2–Si11", "group": "SiH(Si)(Si), which leaves", "length_ang": 2.363, "bond_order": 0.86, "charge": -0.06}, {"atoms": "Si2–O1", "group": "OH", "length_ang": 1.657, "bond_order": 0.76, "charge": -0.92, "hydrogen_bonds_accepted": 0, "angle_from_the_leaving_atom": 117}, {"atoms": "Si2–O3", "group": "OH", "length_ang": 1.675, "bond_order": 0.73, "charge": -0.9, "hydrogen_bonds_accepted": 0, "angle_from_the_leaving_atom": 119}, {"atoms": "Si2–Si4", "group": "SiH(Si)(Si)", "length_ang": 2.398, "bond_order": 0.83, "charge": -0.06, "angle_from_the_leaving_atom": 104}, {"atoms": "Si2–O13", "group": "O(Cl)", "length_ang": 2.298, "bond_order": 0.21, "charge": -0.72, "hydrogen_bonds_accepted": 2, "angle_from_the_leaving_atom": 78}], "other_changing_bonds": [{"atoms": "Si11–O13", "length_ang": 2.92, "bond_order": 0}]}, {"point": "the products' complex", "molecules": "Si₁₀H₁₆O₃ + Cl⁻ + 3 H₂O", "free_energy_at_25_C_kJ_per_mol": {"ωB97M-V": -485.6, "PBE0-D3(BJ)": -464.2, "r²SCAN-D4": -479.6, "LC-ωPBE-D3(BJ)": -472.7, "ωB97M-V in C-PCM": -494.6}, "energy_without_thermal_terms_by_ωB97M-V_kJ_per_mol": -568.2, "centre": "Si2", "centre's_charge": 1.54, "centre's_neighbours": [{"atoms": "Si2–Si11", "group": "SiH(O)(Si)(Si), which leaves", "length_ang": 3.219, "bond_order": 0, "charge": 0.7}, {"atoms": "Si2–O1", "group": "OH", "length_ang": 1.645, "bond_order": 0.75, "charge": -0.92, "hydrogen_bonds_accepted": 1}, {"atoms": "Si2–O3", "group": "OH", "length_ang": 1.639, "bond_order": 0.79, "charge": -0.92, "hydrogen_bonds_accepted": 0}, {"atoms": "Si2–Si4", "group": "SiH(Si)(Si)", "length_ang": 2.335, "bond_order": 0.89, "charge": -0.06}, {"atoms": "Si2–O13", "group": "O(Si)", "length_ang": 1.636, "bond_order": 0.71, "charge": -1.0, "hydrogen_bonds_accepted": 0}]}], "barrier": {"at_25_C_kJ_per_mol": {"ωB97M-V": 31.9, "PBE0-D3(BJ)": 39.1, "r²SCAN-D4": 27.9, "LC-ωPBE-D3(BJ)": 43.9, "ωB97M-V in C-PCM": 30.1}, "range_over_the_methods_kJ_per_mol": 16.0, "that_range_as_percent_of_ωB97M-V's_barrier": 50, "by_ωB97M-V_it_runs": "from the separate reactants to saddle 1", "its_parts_by_ωB97M-V_kJ_per_mol": {"energy_in_a_vacuum": -133.4, "the_continuum": 88.7, "zero_point_energy": 13.3, "thermal_enthalpy": -3.4, "minus_T_times_entropy": 66.8}, "the_same_rise_by_the_structures'_B3LYP-D4_kJ_per_mol": 45.6}, "rates": [{"celsius": 25, "barrier_by_ωB97M-V_kJ_per_mol": 31.9, "log10_of_the_rate_per_second_with_1_mol_per_L_of_etchant": {"ωB97M-V": 7.2, "PBE0-D3(BJ)": 5.9, "r²SCAN-D4": 7.9, "LC-ωPBE-D3(BJ)": 5.1, "ωB97M-V in C-PCM": 7.5}, "log10_of_the_dilute_rate_constant_from_the_separate_reactants_by_ωB97M-V_L_per_mol_s": 7.2}, {"celsius": 80, "barrier_by_ωB97M-V_kJ_per_mol": 44.0, "log10_of_the_rate_per_second_with_1_mol_per_L_of_etchant": {"ωB97M-V": 6.4, "PBE0-D3(BJ)": 5.3, "r²SCAN-D4": 7.0, "LC-ωPBE-D3(BJ)": 4.6, "ωB97M-V in C-PCM": 6.6}}], "another_path": {"mechanism": "oxidation in several steps", "points": ["the reactants' complex", {"point": "saddle 2", "what": "Between the two ends of its descents, Si2–O13 forms.", "unstable_mode_per_cm": "68i", "that_mode_mostly_changes": ["Si2–O13"], "free_energy_at_25_C_kJ_per_mol": {"ωB97M-V": 44.0, "PBE0-D3(BJ)": 52.3, "r²SCAN-D4": 46.1, "LC-ωPBE-D3(BJ)": 52.9, "ωB97M-V in C-PCM": 42.3}, "energy_without_thermal_terms_by_ωB97M-V_kJ_per_mol": -35.2, "centre": "Si2", "centre's_charge": 1.12, "centre's_neighbours": [{"atoms": "Si2–Si11", "group": "SiH(Si)(Si), which leaves", "length_ang": 2.356, "bond_order": 0.89, "charge": -0.04}, {"atoms": "Si2–O1", "group": "OH", "length_ang": 1.685, "bond_order": 0.7, "charge": -0.91, "hydrogen_bonds_accepted": 0, "angle_from_the_leaving_atom": 105}, {"atoms": "Si2–O3", "group": "OH", "length_ang": 1.675, "bond_order": 0.72, "charge": -0.87, "hydrogen_bonds_accepted": 1, "angle_from_the_leaving_atom": 116}, {"atoms": "Si2–Si4", "group": "SiH(Si)(Si)", "length_ang": 2.348, "bond_order": 0.91, "charge": 0.0, "angle_from_the_leaving_atom": 111}, {"atoms": "Si2–O13", "group": "O(Cl)", "length_ang": 2.669, "bond_order": 0.11, "charge": -0.78, "hydrogen_bonds_accepted": 1, "angle_from_the_leaving_atom": 80}]}, {"point": "intermediate 1", "what": "an adduct", "molecules": "Si₁₀H₁₆O₃Cl⁻ + 3 H₂O", "free_energy_at_25_C_kJ_per_mol": {"ωB97M-V": 27.8, "PBE0-D3(BJ)": 37.4, "r²SCAN-D4": 25.3, "LC-ωPBE-D3(BJ)": 41.5, "ωB97M-V in C-PCM": 24.2}, "energy_without_thermal_terms_by_ωB97M-V_kJ_per_mol": -53.0, "centre": "Si2", "centre's_charge": 1.16, "centre's_neighbours": [{"atoms": "Si2–Si11", "group": "SiH(Si)(Si), which leaves", "length_ang": 2.4, "bond_order": 0.81, "charge": -0.03}, {"atoms": "Si2–O1", "group": "OH", "length_ang": 1.696, "bond_order": 0.7, "charge": -0.9, "hydrogen_bonds_accepted": 0, "angle_from_the_leaving_atom": 130}, {"atoms": "Si2–O3", "group": "OH", "length_ang": 1.785, "bond_order": 0.55, "charge": -0.89, "hydrogen_bonds_accepted": 1, "angle_from_the_leaving_atom": 89}, {"atoms": "Si2–Si4", "group": "SiH(Si)(Si)", "length_ang": 2.367, "bond_order": 0.87, "charge": -0.04, "angle_from_the_leaving_atom": 111}, {"atoms": "Si2–O13", "group": "O(Cl)", "length_ang": 1.856, "bond_order": 0.46, "charge": -0.7, "hydrogen_bonds_accepted": 1, "angle_from_the_leaving_atom": 79}]}, {"point": "saddle 3", "what": "Between the two ends of its descents, Si11–O13 forms, Si2–Si11 breaks and O13–Cl14 breaks.", "unstable_mode_per_cm": "210i", "that_mode_mostly_changes": ["O13–Cl14", "Si11–O13", "Si2–O13"], "free_energy_at_25_C_kJ_per_mol": {"ωB97M-V": 40.3, "PBE0-D3(BJ)": 43.1, "r²SCAN-D4": 22.6, "LC-ωPBE-D3(BJ)": 62.0, "ωB97M-V in C-PCM": 36.3}, "energy_without_thermal_terms_by_ωB97M-V_kJ_per_mol": -40.0, "centre": "Si2", "centre's_charge": 1.2, "centre's_neighbours": [{"atoms": "Si2–Si11", "group": "SiH(Si)(Si), which leaves", "length_ang": 2.44, "bond_order": 0.73, "charge": -0.01}, {"atoms": "Si2–O1", "group": "OH", "length_ang": 1.695, "bond_order": 0.7, "charge": -0.91, "hydrogen_bonds_accepted": 0, "angle_from_the_leaving_atom": 133}, {"atoms": "Si2–O3", "group": "OH", "length_ang": 1.77, "bond_order": 0.56, "charge": -0.88, "hydrogen_bonds_accepted": 1, "angle_from_the_leaving_atom": 88}, {"atoms": "Si2–Si4", "group": "SiH(Si)(Si)", "length_ang": 2.363, "bond_order": 0.87, "charge": -0.05, "angle_from_the_leaving_atom": 110}, {"atoms": "Si2–O13", "group": "O(Cl)", "length_ang": 1.802, "bond_order": 0.52, "charge": -0.68, "hydrogen_bonds_accepted": 1, "angle_from_the_leaving_atom": 73}], "other_changing_bonds": [{"atoms": "Si11–O13", "length_ang": 2.578, "bond_order": 0.1}, {"atoms": "O13–Cl14", "length_ang": 1.834, "bond_order": 0.85}]}, "the products' complex"], "barrier_at_25_C_kJ_per_mol": {"ωB97M-V": 44.0, "PBE0-D3(BJ)": 52.3, "r²SCAN-D4": 46.1, "LC-ωPBE-D3(BJ)": 62.0, "ωB97M-V in C-PCM": 42.3}}, "net_reaction": {"about": "That bond's reaction with the neutral reagent, between separate molecules in the continuum with no explicit water, each at 1 mol/L but for water, which is pure. The path's own products may differ from these, as by taking up water. Against eight measured equilibria, ωB97M-V's net reactions are 28 kJ/mol (109%) too favourable for the four in which HF replaces a borate's OH, and 6 (47%) off on average for the rest.", "smiles": "OCl + O[Si]1(O)[SiH]2[SiH2][SiH]3[SiH2][SiH]([SiH2]2)[SiH2][SiH]1[SiH2]3 >> Cl + O[Si]1(O)O[SiH]2[SiH2][SiH]3[SiH2][SiH]([SiH2]2)[SiH2][SiH]1[SiH2]3", "free_energy_at_25_C_kJ_per_mol": {"ωB97M-V": -430.3, "PBE0-D3(BJ)": -407.7, "r²SCAN-D4": -426.0, "LC-ωPBE-D3(BJ)": -423.5, "CCSD(T)": -431.9, "ωB97M-V in C-PCM": -434.9}, "energy_without_thermal_terms_by_ωB97M-V_kJ_per_mol": -435.9}, "other_saddles_or_held_points": {"about": "These are the structures' own B3LYP-D4 energies, with no thermal terms, above the reactants' complex. None is on the paths above.", "list": [{"between": ["the reactants' complex", "the products' complex"], "is_a_saddle": true, "energy_kJ_per_mol": 40.4, "changing_bonds_ang": ["Si–Si 2.45", "Si–O 2.82", "Si–O 1.82", "O–Cl 1.86"]}, {"between": ["the reactants' complex", "an intermediate with the bond whole"], "is_a_saddle": true, "energy_kJ_per_mol": 44.6, "changing_bonds_ang": ["Si–O 2.27"]}, {"between": ["the products' complex", "an intermediate with the bond whole"], "is_a_saddle": true, "energy_kJ_per_mol": 46.6, "changing_bonds_ang": ["Si–Si 2.43", "Si–O 2.83", "Si–O 1.80", "O–Cl 1.87"]}]}, "starts_in_the_search": 16316, "series": ["A bond on an edge of a ten-atom cage cut from silicon and capped with H, as on a (100) face, in which what changes is the centre's groups", "Si–Si bonds of a centre with OH in cages cut from silicon, in which what changes is the site", "M(OH)₂–M′ in a ten-atom cage, as on a (100) face, in which what changes is the elements", "Si(OH)₂–Si on an edge of a ten-atom cage cut from silicon and capped with H, as on a (100) face with each etchant"], "structures_ang": {"the separate cluster": ["O 3.555 0.359 -0.351", "Si 2.045 0.842 -0.855", "O 2.138 2.064 -1.981", "Si 0.986 1.760 1.022", "Si -1.147 2.486 0.368", "Si -2.376 0.683 -0.498", "Si -2.572 -0.973 1.155", "Si -0.442 -1.725 1.794", "Si 0.789 0.082 2.650", "Si 0.649 -2.627 -0.079", "Si 0.848 -0.983 -1.741", "Si -1.282 -0.225 -2.367", "H 4.084 -0.214 -0.927", "H 2.368 1.843 -2.897", "H 1.786 2.905 1.550", "H -1.023 3.558 -0.659", "H -1.868 3.056 1.539", "H -3.735 1.155 -0.897", "H -3.371 -2.116 0.630", "H -3.288 -0.421 2.339", "H -0.577 -2.775 2.846", "H 0.098 0.624 3.853", "H 2.142 -0.377 3.068", "H -0.129 -3.788 -0.594", "H 2.000 -3.118 0.308", "H 1.570 -1.532 -2.928", "H -2.090 -1.351 -2.914", "H -1.156 0.807 -3.433"], "the reactants' complex": ["O 0.275 1.918 -1.592", "Si -0.680 0.646 -1.134", "O -2.241 0.859 -1.651", "Si 0.112 -1.326 -2.127", "Si 2.229 -1.863 -1.269", "Si 2.117 -2.134 1.059", "Si 0.584 -3.838 1.564", "Si -1.542 -3.260 0.754", "Si -1.406 -3.030 -1.578", "Si -2.222 -1.249 1.757", "Si -0.703 0.457 1.219", "Si 1.399 -0.143 2.071", "O -0.585 4.104 -0.559", "Cl -0.446 5.374 -1.683", "O -3.074 3.189 -0.562", "O 1.643 4.017 1.009", "O 2.919 2.254 -0.867", "H -0.031 2.827 -1.221", "H -2.683 1.668 -1.273", "H 0.187 -1.165 -3.609", "H 3.203 -0.787 -1.606", "H 2.716 -3.125 -1.893", "H 3.467 -2.506 1.578", "H 1.028 -5.120 0.946", "H 0.528 -4.041 3.039", "H -2.512 -4.344 1.088", "H -2.747 -2.706 -2.139", "H -0.967 -4.324 -2.171", "H -3.585 -0.887 1.277", "H -2.304 -1.452 3.231", "H -1.153 1.738 1.840", "H 2.398 0.932 1.828", "H 1.311 -0.353 3.543", "H -2.164 3.609 -0.515", "H -3.355 3.086 0.359", "H 0.810 4.101 0.479", "H 2.193 3.416 0.466", "H 2.011 2.024 -1.174", "H 3.268 1.435 -0.485"], "saddle 1": ["O -1.853 1.236 1.482", "Si -0.472 0.321 1.450", "O 0.282 -0.038 2.902", "Si 1.012 2.136 0.947", "Si 3.261 1.513 0.722", "Si 3.450 -0.025 -1.037", "Si 2.745 0.982 -3.038", "Si 0.542 1.764 -2.821", "Si 0.436 3.266 -1.025", "Si -0.857 -0.056 -2.346", "Si -0.205 -1.155 -0.376", "Si 2.034 -1.833 -0.570", "O -1.805 -1.452 2.049", "Cl -2.692 -1.310 3.517", "O -3.817 -2.215 0.469", "O -4.365 0.451 0.720", "O -0.216 -3.614 2.532", "H -2.739 0.834 1.307", "H -0.067 -0.816 3.364", "H 0.953 3.146 2.054", "H 4.141 2.687 0.450", "H 3.763 0.873 1.973", "H 4.856 -0.503 -1.189", "H 3.651 2.117 -3.376", "H 2.829 -0.001 -4.156", "H 0.119 2.415 -4.096", "H 1.347 4.417 -1.292", "H -0.947 3.817 -0.936", "H -2.265 0.414 -2.211", "H -0.823 -1.019 -3.484", "H -1.009 -2.408 -0.321", "H 2.463 -2.493 0.698", "H 2.148 -2.851 -1.654", "H -3.491 -2.474 -0.406", "H -2.998 -2.010 1.004", "H -4.287 -0.522 0.561", "H -5.027 0.537 1.422", "H -0.789 -2.831 2.326", "H 0.688 -3.301 2.382"], "the products' complex": ["O -1.694 1.335 1.440", "Si -0.277 0.507 1.559", "O -0.002 0.039 3.105", "Si 1.511 1.849 0.885", "Si 3.461 0.563 0.652", "Si 3.415 -0.879 -1.204", "Si 2.927 0.352 -3.143", "Si 0.825 1.375 -2.925", "Si 0.934 2.891 -1.136", "Si -0.808 -0.289 -2.643", "Si -0.330 -1.676 -0.805", "Si 1.823 -2.593 -1.002", "O -0.382 -0.817 0.604", "Cl -2.306 -1.576 4.370", "O -3.519 -2.235 1.551", "O -3.726 0.147 0.244", "O -3.224 1.450 3.834", "H -2.448 0.913 0.928", "H -0.704 -0.502 3.554", "H 1.753 2.905 1.912", "H 4.625 1.477 0.481", "H 3.688 -0.225 1.896", "H 4.769 -1.493 -1.339", "H 3.969 1.395 -3.358", "H 2.935 -0.554 -4.325", "H 0.517 2.138 -4.171", "H 1.961 3.915 -1.479", "H -0.369 3.594 -0.978", "H -2.157 0.328 -2.492", "H -0.827 -1.139 -3.867", "H -1.353 -2.755 -0.709", "H 2.124 -3.446 0.182", "H 1.887 -3.449 -2.221", "H -2.889 -2.821 1.103", "H -3.110 -2.050 2.431", "H -3.594 0.002 -0.705", "H -3.673 -0.752 0.661", "H -3.036 0.525 4.099", "H -2.698 1.550 3.014"], "saddle 2": ["O -1.888 2.168 0.693", "Si -1.226 1.047 -0.378", "O -1.515 1.817 -1.837", "Si -2.447 -0.866 0.224", "Si -2.596 -0.723 2.568", "Si -0.435 -0.670 3.494", "Si 0.626 -2.702 2.987", "Si 0.782 -2.934 0.656", "Si -1.400 -2.918 -0.200", "Si 2.092 -1.175 -0.167", "Si 1.030 0.865 0.274", "Si 0.911 1.046 2.617", "O -0.343 -0.596 -2.286", "Cl -1.502 -1.055 -3.455", "O 1.561 0.561 -3.653", "O -0.162 4.268 -2.260", "O 2.277 3.082 -2.952", "H -1.526 3.067 0.678", "H -1.151 1.284 -2.566", "H -3.823 -0.849 -0.354", "H -3.297 -1.914 3.131", "H -3.362 0.480 2.996", "H -0.529 -0.520 4.977", "H -0.149 -3.840 3.558", "H 1.984 -2.731 3.601", "H 1.432 -4.241 0.340", "H -1.433 -3.331 -1.624", "H -2.158 -3.957 0.563", "H 3.382 -1.187 0.587", "H 2.434 -1.370 -1.599", "H 1.847 2.003 -0.243", "H 2.263 0.921 3.235", "H 0.371 2.378 3.011", "H 2.323 -0.034 -3.596", "H 0.833 0.102 -3.116", "H -0.711 3.474 -2.097", "H 0.713 3.892 -2.508", "H 2.773 3.009 -2.123", "H 2.021 2.148 -3.173"], "intermediate 1": ["O 2.350 0.960 -1.942", "Si 1.194 0.593 -0.757", "O 0.145 1.972 -1.187", "Si 1.614 1.283 1.468", "Si -0.229 2.577 2.134", "Si -2.210 1.326 1.963", "Si -2.038 -0.499 3.431", "Si -0.208 -1.832 2.809", "Si 1.716 -0.499 2.991", "Si -0.596 -2.627 0.634", "Si -0.736 -0.830 -0.861", "Si -2.588 0.443 -0.181", "O 1.970 -1.083 -0.571", "Cl 3.684 -1.241 -0.236", "O -0.831 1.641 -3.685", "O 1.856 -2.269 -3.073", "O 0.737 -0.381 -4.863", "H 2.171 1.792 -2.402", "H 0.549 2.851 -1.123", "H 2.845 2.120 1.626", "H -0.105 3.017 3.556", "H -0.342 3.817 1.314", "H -3.374 2.168 2.375", "H -1.859 -0.018 4.831", "H -3.295 -1.301 3.396", "H -0.106 -2.984 3.757", "H 2.935 -1.334 2.818", "H 1.754 0.028 4.387", "H -1.883 -3.385 0.678", "H 0.458 -3.604 0.243", "H -1.008 -1.369 -2.226", "H -2.909 1.528 -1.148", "H -3.808 -0.416 -0.085", "H -0.516 1.805 -2.757", "H -1.761 1.386 -3.590", "H 1.891 -1.882 -2.166", "H 1.268 -3.034 -2.991", "H 0.190 0.279 -4.382", "H 1.080 -0.999 -4.183"], "saddle 3": ["O 2.429 1.011 -1.863", "Si 1.222 0.614 -0.741", "O 0.148 1.940 -1.212", "Si 1.612 1.296 1.487", "Si -0.237 2.588 2.137", "Si -2.208 1.323 1.965", "Si -2.035 -0.490 3.447", "Si -0.203 -1.827 2.840", "Si 1.717 -0.486 3.009", "Si -0.596 -2.650 0.677", "Si -0.717 -0.866 -0.830", "Si -2.568 0.427 -0.175", "O 1.845 -1.073 -0.616", "Cl 3.611 -1.413 -0.257", "O -0.868 1.613 -3.702", "O 1.831 -2.247 -3.151", "O 0.787 -0.305 -4.916", "H 2.297 1.868 -2.292", "H 0.530 2.831 -1.173", "H 2.842 2.135 1.649", "H -0.120 3.044 3.554", "H -0.351 3.817 1.301", "H -3.380 2.161 2.362", "H -1.860 0.003 4.844", "H -3.291 -1.294 3.416", "H -0.097 -2.966 3.802", "H 2.941 -1.314 2.838", "H 1.752 0.048 4.403", "H -1.888 -3.401 0.733", "H 0.454 -3.634 0.294", "H -0.974 -1.401 -2.199", "H -2.880 1.504 -1.155", "H -3.787 -0.433 -0.083", "H -0.539 1.763 -2.778", "H -1.785 1.319 -3.594", "H 1.833 -1.866 -2.243", "H 1.225 -3.002 -3.098", "H 0.203 0.318 -4.429", "H 1.106 -0.953 -4.250"]}, "run_times": ["search by a learned potential (OrbMol-v2) plus a model of solvation, 3 runs (39 atoms): 374 to 1,045 s each on 32 vCPUs (AMD EPYC).", "convergence of saddles, with the descents to their ends, by B3LYP-D4 in C-PCM water, in PySCF, 10 runs (39 atoms): 1,768 to 5,635 s each on 32 vCPUs (AMD EPYC, Intel Xeon).", "relaxation of the lowest candidates by B3LYP-D4 in C-PCM water, in PySCF, 4 runs (39 atoms): 292 to 8,285 s each on 32 vCPUs (AMD EPYC, Intel Xeon).", "vibrations by B3LYP-D4 in C-PCM water, in PySCF, 20 runs (28 to 39 atoms): 949 to 2,231 s each on 32 vCPUs (AMD EPYC, Intel Xeon).", "def2-TZVPD single points in PySCF, in four functionals in SMD water, and in ωB97M-V also in C-PCM and a vacuum, 12 runs (39 atoms): 1,016 to 2,337 s each on 16 vCPUs (AMD EPYC, Intel Xeon).", "search by a learned potential (OrbMol-v2) plus a model of solvation, 4 runs (11 to 29 atoms): 90 to 352 s each on 16 vCPUs (AMD EPYC).", "relaxation of the lowest candidates by B3LYP-D4 in C-PCM water, in PySCF, 2 runs (28 to 29 atoms): 405 to 953 s each on 16 vCPUs (AMD EPYC).", "relaxation of the lowest candidates by B3LYP-D4 in C-PCM water, in PySCF, 3 runs (2 to 11 atoms): 16 to 142 s each on 4 vCPUs (AMD EPYC, Intel Xeon).", "vibrations by B3LYP-D4 in C-PCM water, in PySCF, 3 runs (2 to 11 atoms): 7 to 135 s each on 4 vCPUs (AMD EPYC).", "search by a learned potential (OrbMol-v2) plus a model of solvation, 2 runs (2 to 3 atoms): 9 to 51 s each on 4 vCPUs (AMD EPYC).", "def2-TZVPD single points in PySCF, in four functionals in SMD water, and in ωB97M-V also in C-PCM and a vacuum, 2 runs (28 to 29 atoms): 810 to 831 s each on 8 vCPUs (Intel Xeon).", "def2-TZVPD single points in PySCF, in four functionals in SMD water, and in ωB97M-V also in C-PCM and a vacuum, 3 runs (2 to 11 atoms): 9 to 129 s each on 4 vCPUs (AMD EPYC)."]}